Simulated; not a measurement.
{"formula": "Al4C3", "space_group": "R-3m", "property": "point defect", "of": {"defect": "interstitial C"}, "method": {"name": "HSE06 supercell at one k-point, with the atoms held where r²SCAN left them after a search in PBEsol, and corrected for its size", "program": "VASP 6.6.1, with our DFT code for the band gap and the permittivities, and pydefect 0.10.1 for the correction", "known_error": "This sort of defect wasn't checked systematically, but donors' levels deeper than 0.1 eV were 0.3 eV from measured ones on average, and anion vacancies' 0.5 eV."}, "notes": ["Charges from +4 to −2 were calculated, in a supercell of 63 atoms whose images lie 9.8 Å apart. There, at one k-point, VASP relaxed 31 defect structures with PBEsol, and then, with r²SCAN, the best at each charge that the defect held. A relaxation stops, often at its first step in the second functional, once it is predicted to gain under 4 meV more in the first or 8 meV in the second, and that gain is counted. One that runs out of steps may have up to 50 meV left. The size correction (after Kumagai and Oba) uses a static permittivity of 15.3 to 17.1 by axis.", "Each charge's spin was chosen in PBEsol, at a k-point that splits degenerate levels, so a higher one may be the true one. Only a few of its possible places were calculated, so a lower one may have been missed. Only the nearest neighbours are listed, so longer bonds may be left out.", "The remaining notes are on the crystal's structure and ground state.", "The gap in r²SCAN is typically 20 to 30% too narrow, by our tests."], "caution": "Some of these results are doubtful; see the notes after them.", "structure": {"cell": {"a": 3.337, "c": 24.948}, "sites": [["Al", "6c", 0, 0, 0.1301], ["Al", "6c", 0, 0, 0.2935], ["C", "3a", 0, 0, 0], ["C", "6c", 0, 0, 0.2168]], "relaxed_in": "r²SCAN", "starting_structure": "a measured one from the Crystallography Open Database"}, "values": {"host_band_gap_eV": 2.16, "stable_charges": [4, 2, 1, 0, -1, -2], "transition_levels": [{"charges": "+4/+2", "above_valence_band_eV": 0.2, "below_conduction_band_eV": 1.96}, {"charges": "+2/+1", "above_valence_band_eV": 0.22, "below_conduction_band_eV": 1.93}, {"charges": "+1/0", "above_valence_band_eV": 0.75, "below_conduction_band_eV": 1.41}, {"charges": "0/-1", "above_valence_band_eV": 1.34, "below_conduction_band_eV": 0.81}, {"charges": "-1/-2", "above_valence_band_eV": 1.53, "below_conduction_band_eV": 0.63}]}, "ground_state": {"method": "r²SCAN", "program": "our DFT code", "energy_above_hull_meV_per_atom": 0, "magnetic_order": "none"}, "notes_on_the_results": {"notes": ["VASP then ran HSE06 on seven of the defect's structures and on the perfect cell, with the atoms held. Those are the states that were stable in r²SCAN or might become so, and the hybrid hasn't tested any other charge. The valence-band top is the perfect cell's highest level, moved by r²SCAN's step from its k-point to the true top, and the gap of 2.2 eV is HSE06's by our DFT code.", "As the Fermi level rises through the gap, the defect's charge goes from +4 to +2, then +1, then 0, then −1, then −2. (+4/+2) lies 0.20 eV above the valence-band top and 1.96 eV below the conduction-band bottom. It takes more than one electron at once (negative U), and there the charge +3 lies 0.16 eV higher. (+2/+1) lies 0.22 eV above the valence-band top and 1.93 eV below the conduction-band bottom. (+1/0) lies 0.75 eV above the valence-band top and 1.41 eV below the conduction-band bottom. (0/−1) lies 1.34 eV above the valence-band top and 0.81 eV below the conduction-band bottom. (−1/−2) lies 1.53 eV above the valence-band top and 0.63 eV below the conduction-band bottom.", "Counting from the valence-band top, the study from r²SCAN's energies, in the same gap, has (+4/+2) at 0.08 eV; (+2/+1) at 0.34 eV; (+1/0) at 0.92 eV; (0/−1) at 1.43 eV; (−1/−2) at 1.59 eV.", "At a charge of +2, it has 1 C at 1.27 Å. At a charge of +1, with one unpaired electron and 52% of the atoms' spin on two C, it has 1 C at 1.34 Å. At a charge of 0, it has 1 C at 1.40 Å. At a charge of +4, it has 3 C at 1.53 Å. At a charge of −1, with one unpaired electron and 57% of the atoms' spin on two C, it has 1 C at 1.48 Å, and one C atom has moved 0.7 Å away from it.", "At a charge of +2, HSE06 leaves a force of 1.8 eV/Å, net of any in the perfect cell, on an atom, so that state might gain up to some tenths of an eV by relaxing.", "So near the valence-band top, and at so high a charge, (+4/+2) and (+2/+1) may not lie in the gap at all, given the error of the correction for the cell's size.", "The charge −1 is stable by only 0.09 eV, which is within this method's error, so it may not be stable at all."]}, "run_times": {"this_property": ["Our DFT code, r²SCAN single point (7 atoms, 121 k-points): 3 s on 4 vCPUs (AMD EPYC).", "Our DFT code, HSE06 single point with band energies (7 atoms, 121 k-points, bands at 3 k-points): 17 s on 16 vCPUs (AMD EPYC).", "Our DFT code, r²SCAN single point with band energies (7 atoms, 432 k-points, bands at 4 k-points): 2 s on 4 vCPUs (AMD EPYC).", "Our DFT code, r²SCAN DFPT Γ-point phonons, permittivity and Born charges with their ground state (7 atoms, 256 k-points, 256-point k-mesh for the field's response in a reduced basis): 94 s on 16 vCPUs (Intel Xeon).", "pydefect, finite-size charge corrections, 36 runs: 2 to 3 s each on 4 vCPUs, summing to 79 s.", "Its runs, timed or not, include those on the perfect crystal, and the semilocal search for the defect's structures."]}}